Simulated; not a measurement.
{"material": "ScCo on O-terminated diamond(110)", "family": "contacts to diamond", "design": {"semiconductor": "diamond", "face": "(110)", "contact": "ScCo", "termination": "O"}, "name": "ScCo on O-terminated diamond(110)", "semiconductor": "diamond", "semiconductor_face": "(110)", "contact": "ScCo", "contact_structure": "relaxed from COD 1523971", "contact_space_group": "Pm-3m", "spin": "none, so any magnetic order is left out", "terminating_element": "O", "segregated_element": null, "method": "Periodic cells of alternating semiconductor and contact, each with two interfaces and its own orientation of the contact, which takes the strain. The learned potential PET-MAD chose each cell's endings and arrangement. Our DFT code then relaxed all but the semiconductor's middle in r²SCAN (PAW, 480 eV). A barrier joins r²SCAN's Fermi level to the bulk's HSE06 band edges through the electrostatic potential in that middle, with spin–orbit coupling in the valence edge. It and the interface energy are means of the cell's two interfaces. The interface energy is against the bulk semiconductor and the strained contact, whose strain energy is the learned potential's, at the chemical potentials given, which are in the middle of any range that is left free, and against the pure element for any added atoms. That with no reservoir has each cell at the potentials that favour it least, of those that the two crystals allow. A relaxation has settled once its forces are under 0.12 eV/Å and the next step promises under 0.03 eV, or once they are under 0.35 eV/Å and two steps have gained under 0.03 eV.", "check_against_measurements": {"summary": "This method failed its comparison with measurements on such contacts. Against published hole barriers of 38 contacts on bare or terminated diamond, it was 0.62 eV off (root mean square), and 0.31 eV too high on average. The difference between two contacts or terminations was 0.66 eV off, which ties with the 0.67 eV of predicting none. Compounds and interface energies are unchecked. That comparison came before terminated faces were made to keep their order, and a rerun of most of those cases was no better. The calculated gap is 5.30 eV, against a measured 5.47 (as quoted by Baumann and Nemanich, Journal of Applied Physics 83, 2072, 1998). So these values are this method's, and aren't known to be a real contact's.", "properties": {}}, "notes": ["with one cell, the barrier is that of the arrangement found, and another search could give a different one", "the interface energy includes the added atoms' binding, against their own gas or crystal, so it can be negative", "every interface is clean and at 0 K; the search lets the outer 3 to 4 Å of each crystal mix, which for a reactive metal can take up most or all of the contact, as that may be only 11 Å thick", "the search is short and can miss the lowest arrangement, and the barriers have no image lowering or band bending", "the k-mesh is shifted to leave out the zone's centre, so states at a band's very edge aren't sampled; a negative barrier means that the Fermi level lies in the band, and its size is rough", "VASP supplied the band edges' small steps from the k-mesh to the true extrema, and the spin–orbit shift", "each face has one terminating atom for each of its outer atoms, and the search favoured arrangements that keep that layer on it under the contact"], "caution": "Some of these results are doubtful; see the notes after them.", "electron_barrier_eV": 3.59, "hole_barrier_eV": 1.71, "hse06_band_gap_eV": 5.3, "interface_energy_J_per_m2": -3.85, "interface_energy_with_no_reservoir_J_per_m2": -3.75, "values_are": "means over the cells", "cells_without_a_result": 0, "barrier_standard_error_eV": 0.52, "barrier_standard_error_is": "from the 0.52 eV by which such a contact's cells usually scatter", "chemical_potentials_against_the_elements_eV": {"C": 0.0, "Sc": -0.32, "Co": -0.32}, "cells": [{"contact_face": "(110)", "contact_strains_percent": [-1.8, -1.8], "area_angstrom2": 26.9, "formula": "C84Co11O12Sc12", "electron_barrier_eV": 3.59, "hole_barrier_eV": 1.71, "interface_energy_J_per_m2": -3.85, "rough_electron_barriers_at_the_semiconductors_upper_and_lower_faces_from_the_field_in_its_middle_eV": [3.26, 3.92], "k_mesh": [6, 4, 1], "largest_force_eV_per_angstrom": 0.264, "relaxation_settled": true, "thickest_mixed_layer_angstrom": 0.0, "contact_atoms": 23, "contact_atoms_over_3.6_angstrom_from_the_semiconductors": 17, "structure_from_the_learned_potential": {"lattice_angstrom": [[2.518, 3.561, 0.0], [-5.035, 3.561, 0.0], [-2.281, -0.685, 33.727]], "species": ["Sc", "Co", "Co", "Sc", "Co", "O", "Sc", "Sc", "O", "O", "O", "O", "O", "C", "C", "C", "C", "C", "C", "C", "C", "C", "C", "C", "C", "C", "C", "C", "C", "C", "C", "C", "C", "C", "C", "C", "C", "C", "C", "C", "C", "C", "C", "C", "C", "C", "C", "C", "C", "C", "C", "C", "C", "C", "C", "C", "C", "C", "C", "C", "C", "C", "C", "C", "C", "C", "C", "C", "C", "C", "C", "C", "C", "C", "C", "C", "C", "C", "C", "C", "C", "C", "C", "C", "C", "C", "C", "C", "C", "C", "C", "C", "C", "C", "C", "C", "C", "O", "O", "O", "O", "O", "Sc", "Co", "Co", "Sc", "O", "Sc", "Co", "Co", "Sc", "Co", "Co", "Sc", "Sc", "Co", "Co", "Sc", "Sc"], "cartesian_positions_angstrom": [[-0.561, 3.314, -13.86], [-0.405, 5.779, -13.705], [1.914, 3.978, -14.087], [-3.183, 4.943, -13.46], [-0.785, 1.534, -12.293], [-4.072, 5.067, -11.614], [-1.306, 6.303, -10.888], [0.582, 3.507, -10.661], [-1.037, 4.649, -9.708], [-2.723, 3.296, -9.568], [-2.58, 6.581, -9.459], [-1.413, 1.394, -9.365], [0.28, 2.57, -9.016], [-1.193, 4.37, -8.323], [-2.562, 3.69, -8.302], [-0.001, 0.052, -8.214], [1.248, 4.446, -8.134], [0.052, 3.471, -8.038], [-3.817, 4.428, -7.976], [-1.229, 5.354, -7.022], [-2.499, 6.22, -6.948], [-2.519, 2.675, -6.969], [-1.262, 1.802, -6.914], [1.254, 1.793, -6.867], [-0.001, 2.66, -6.816], [-1.253, 4.456, -5.696], [-2.509, 3.565, -5.686], [0.006, 0.002, -5.664], [1.251, 4.452, -5.659], [-3.763, 4.444, -5.629], [-0.004, 3.561, -5.624], [-1.254, 5.35, -4.417], [-2.517, 6.226, -4.409], [-2.509, 2.669, -4.422], [-1.254, 1.782, -4.403], [1.26, 1.779, -4.39], [-0.001, 2.672, -4.378], [-2.518, 3.561, -3.147], [-1.259, 4.451, -3.147], [-2.518, 7.121, -3.147], [-3.777, 4.451, -3.147], [0.0, 3.561, -3.147], [-1.259, 0.89, -3.147], [-1.259, 5.341, -1.888], [-2.518, 2.67, -1.888], [-3.777, 5.341, -1.888], [-2.518, 6.231, -1.888], [-1.259, 1.78, -1.888], [0.0, 2.67, -1.888], [-2.518, 3.561, -0.629], [-1.259, 4.451, -0.629], [-2.518, 7.121, -0.629], [-3.777, 4.451, -0.629], [0.0, 3.561, -0.629], [1.259, 4.451, -0.629], [-1.259, 5.341, 0.629], [-2.518, 2.67, 0.629], [-3.777, 5.341, 0.629], [-2.518, 6.231, 0.629], [-1.259, 1.78, 0.629], [0.0, 2.67, 0.629], [-2.518, 3.561, 1.888], [-1.259, 4.451, 1.888], [-2.518, 7.121, 1.888], [-3.777, 4.451, 1.888], [0.0, 3.561, 1.888], [1.259, 4.451, 1.888], [-1.259, 5.341, 3.147], [-2.518, 2.67, 3.147], [-3.777, 5.341, 3.147], [-2.518, 6.231, 3.147], [-1.259, 1.78, 3.147], [0.0, 2.67, 3.147], [-1.259, 4.452, 4.38], [-5.038, 3.568, 4.43], [-2.516, 3.564, 4.39], [-3.773, 4.461, 4.422], [0.001, 3.558, 4.398], [-1.266, 0.897, 4.416], [-1.258, 5.348, 5.622], [-2.517, 2.67, 5.632], [-2.515, 6.23, 5.71], [-3.783, 5.343, 5.7], [0.008, 2.669, 5.654], [-1.25, 1.785, 5.678], [-2.536, 3.569, 6.859], [-1.256, 4.425, 6.862], [0.01, 3.572, 6.868], [0.01, -0.003, 7.02], [-3.785, 4.44, 6.987], [1.274, 4.433, 6.988], [-1.225, 5.361, 7.96], [-2.527, 2.672, 8.075], [-0.041, 2.748, 8.125], [-2.444, 6.073, 8.32], [-1.27, 1.85, 8.194], [1.218, 1.841, 8.301], [-2.539, 3.501, 9.126], [-0.153, 3.597, 9.156], [-2.214, 6.352, 9.703], [-4.061, 4.991, 9.609], [-1.315, 1.557, 9.565], [-2.823, 2.433, 10.742], [-3.021, 5.282, 11.114], [-0.086, 3.063, 10.97], [-0.307, 0.654, 11.018], [-1.478, 4.229, 11.291], [-1.513, 4.231, 13.26], [-1.476, 1.547, 13.326], [-4.074, 3.37, 13.284], [0.995, 2.455, 13.356], [-0.254, 3.352, 15.515], [-2.776, 5.133, 15.489], [-2.779, 2.468, 15.479], [-0.268, 0.679, 15.561], [-1.506, 1.552, 17.748], [-4.058, 3.364, 17.719], [-1.515, 4.258, 17.642], [1.029, 2.418, 17.783]]}, "structure_relaxed_in_r2scan": {"lattice_angstrom": [[2.518, 3.561, 0.0], [-5.035, 3.561, 0.0], [-2.129, -0.467, 33.653]], "species": ["Sc", "Co", "Co", "Sc", "Co", "O", "Sc", "Sc", "O", "O", "O", "O", "O", "C", "C", "C", "C", "C", "C", "C", "C", "C", "C", "C", "C", "C", "C", "C", "C", "C", "C", "C", "C", "C", "C", "C", "C", "C", "C", "C", "C", "C", "C", "C", "C", "C", "C", "C", "C", "C", "C", "C", "C", "C", "C", "C", "C", "C", "C", "C", "C", "C", "C", "C", "C", "C", "C", "C", "C", "C", "C", "C", "C", "C", "C", "C", "C", "C", "C", "C", "C", "C", "C", "C", "C", "C", "C", "C", "C", "C", "C", "C", "C", "C", "C", "C", "C", "O", "O", "O", "O", "O", "Sc", "Co", "Co", "Sc", "O", "Sc", "Co", "Co", "Sc", "Co", "Co", "Sc", "Sc", "Co", "Co", "Sc", "Sc"], "cartesian_positions_angstrom": [[-0.71, 3.184, -13.811], [-0.578, 5.686, -13.806], [1.756, 3.938, -14.024], [-3.268, 4.883, -13.49], [-0.738, 1.394, -12.159], [-4.014, 4.916, -11.585], [-1.252, 6.212, -10.884], [0.571, 3.301, -10.582], [-1.046, 4.466, -9.806], [-2.74, 3.12, -9.482], [-2.506, 6.554, -9.472], [-1.363, 1.289, -9.49], [0.55, 2.214, -8.884], [-1.171, 4.265, -8.42], [-2.578, 3.685, -8.318], [0.007, 0.026, -8.205], [1.249, 4.389, -8.199], [0.098, 3.399, -8.039], [-3.904, 4.602, -8.081], [-1.216, 5.339, -7.03], [-2.492, 6.209, -6.964], [-2.535, 2.703, -6.989], [-1.277, 1.794, -6.948], [1.256, 1.787, -6.824], [-0.003, 2.652, -6.796], [-1.256, 4.451, -5.706], [-2.516, 3.56, -5.687], [0.014, -0.01, -5.677], [1.249, 4.443, -5.676], [-3.766, 4.442, -5.631], [-0.013, 3.565, -5.621], [-1.258, 5.346, -4.428], [-2.516, 6.228, -4.408], [-2.511, 2.668, -4.418], [-1.256, 1.776, -4.411], [1.261, 1.777, -4.389], [-0.003, 2.672, -4.384], [-2.518, 3.561, -3.147], [-1.259, 4.451, -3.147], [-2.518, 7.121, -3.147], [-3.777, 4.451, -3.147], [0.0, 3.561, -3.147], [-1.259, 0.89, -3.147], [-1.259, 5.341, -1.888], [-2.518, 2.67, -1.888], [-3.777, 5.341, -1.888], [-2.518, 6.231, -1.888], [-1.259, 1.78, -1.888], [0.0, 2.67, -1.888], [-2.518, 3.561, -0.629], [-1.259, 4.451, -0.629], [-2.518, 7.121, -0.629], [-3.777, 4.451, -0.629], [0.0, 3.561, -0.629], [1.259, 4.451, -0.629], [-1.259, 5.341, 0.629], [-2.518, 2.67, 0.629], [-3.777, 5.341, 0.629], [-2.518, 6.231, 0.629], [-1.259, 1.78, 0.629], [0.0, 2.67, 0.629], [-2.518, 3.561, 1.888], [-1.259, 4.451, 1.888], [-2.518, 7.121, 1.888], [-3.777, 4.451, 1.888], [0.0, 3.561, 1.888], [1.259, 4.451, 1.888], [-1.259, 5.341, 3.147], [-2.518, 2.67, 3.147], [-3.777, 5.341, 3.147], [-2.518, 6.231, 3.147], [-1.259, 1.78, 3.147], [0.0, 2.67, 3.147], [-1.261, 4.448, 4.388], [-5.042, 3.563, 4.425], [-2.519, 3.561, 4.385], [-3.78, 4.449, 4.42], [-0.0, 3.553, 4.402], [-1.262, 0.887, 4.417], [-1.261, 5.344, 5.625], [-2.526, 2.674, 5.629], [-2.516, 6.227, 5.702], [-3.782, 5.346, 5.696], [0.005, 2.67, 5.66], [-1.253, 1.781, 5.684], [-2.538, 3.566, 6.848], [-1.26, 4.423, 6.864], [0.009, 3.573, 6.876], [0.018, 0.0, 7.011], [-3.79, 4.452, 6.989], [1.271, 4.433, 6.995], [-1.224, 5.333, 7.98], [-2.529, 2.673, 8.071], [-0.051, 2.773, 8.135], [-2.453, 6.075, 8.345], [-1.271, 1.863, 8.211], [1.209, 1.86, 8.306], [-2.554, 3.522, 9.081], [-0.196, 3.649, 9.143], [-2.263, 6.423, 9.694], [-4.069, 5.02, 9.6], [-1.36, 1.621, 9.602], [-2.828, 2.601, 10.758], [-3.086, 5.416, 11.134], [-0.118, 3.256, 11.122], [-0.305, 0.77, 11.006], [-1.538, 4.382, 11.213], [-1.545, 4.391, 13.216], [-1.505, 1.704, 13.31], [-4.097, 3.519, 13.299], [0.969, 2.6, 13.356], [-0.278, 3.501, 15.494], [-2.792, 5.279, 15.486], [-2.797, 2.611, 15.443], [-0.281, 0.824, 15.525], [-1.523, 1.708, 17.681], [-4.062, 3.509, 17.681], [-1.535, 4.397, 17.618], [1.008, 2.583, 17.735]]}}], "notes_on_the_results": {"notes": ["in cell 1 some or most of the terminating atoms have left the carbon, so the face is no longer as it's named", "the search could add or remove atoms at the chemical potentials given, as if from a reservoir, and the interface energy includes what that gained; had the two crystals been their only source, with pure elements left over, the same cells would give −3.75 J/m², or less if those elements reacted in turn"]}, "run_times": ["structure search with the learned potential PET-MAD (119 atoms): 908 s on 16 vCPUs (AMD EPYC).", "r²SCAN relaxation in our DFT code (119 atoms): 288 s on 16 vCPUs (Intel Xeon).", "r²SCAN single point in our DFT code (119 atoms): 582 s on 16 vCPUs (Intel Xeon)."]}